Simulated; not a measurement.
{"formula": "YAgTe2", "space_group": "P-42_1m", "property": "point defect", "of": {"defect": "I on Te's site"}, "method": {"name": "r²SCAN+rVV10 supercell at one k-point, searched from several starting structures in PBEsol, corrected for its size, and set against HSE06's band edges", "program": "VASP 6.6.1, with our DFT code for the band edges and the permittivity, and pydefect 0.10.1 for the correction", "known_error": "Twenty donors' levels were 0.15 eV from measured ones on average, but the seven deeper than 0.1 eV were 0.4 off and the worst 1.4; formation energies were 0.5 eV off for Schottky and Frenkel pairs, nearly all in halides, and a like calculation of neutral oxygen vacancies was 0.8 eV off."}, "notes": ["Charges from +1 to −1 were calculated, in a supercell of 48 atoms whose images lie 10.1 Å apart. There, at one mean-value k-point, away from Γ, VASP relaxed ten defect structures with PBEsol, and then, with r²SCAN+rVV10, the best at each charge that the defect held. A relaxation stops, often at its first step in the second functional, once it is predicted to gain under 4 meV more in the first or 8 meV in the second, and that gain is counted. One that runs out of steps may have up to 50 meV left. The size correction (after Kumagai and Oba) uses a static permittivity of 16.3 to 17.8 by axis.", "I₂ is taken as no richer than at 1000 K and 1 bar, and all else is at 0 K.", "Only the nearest neighbours are listed, so longer bonds may be left out.", "The remaining notes are on the crystal's structure and ground state.", "r²SCAN+rVV10 puts Cu's and Ag's filled d levels too high, so such a compound's gap is typically 0.6 to 1.1 eV too narrow, and can close."], "caution": "Some of these results are doubtful; see the notes after them.", "structure": {"cell": {"a": 7.114, "c": 4.633}, "sites": [["Ag", "2a", 0, 0, 0], ["Y", "2c", 0, 0.5, 0.2001], ["Te", "4e", 0.2026, 0.7026, 0.7129]], "relaxed_in": "r²SCAN+rVV10", "starting_structure": "a calculated one from the Materials Project"}, "values": {"host_band_gap_eV": 1.45, "stable_charges": [1, 0], "transition_levels": [{"charges": "+1/0", "above_valence_band_eV": 1.43, "below_conduction_band_eV": 0.02, "kind": "shallow donor"}], "formation_energy_with_fermi_level_at_valence_band_top_eV": {"+1": 0.36, "0": 1.79}, "formation_energy_with_fermi_level_in_mid_gap_eV": 1.09, "growth_for_these_energies": {"favours_the_defect": "most", "chemical_potentials_from_elements_at_0_K_eV": {"I": -1.06, "Te": -0.24}, "in_equilibrium_with": ["elemental Ag", "I₂ gas at 1000 K and 1 bar", "solid Ag₂Te from the Materials Project"]}}, "ground_state": {"method": "r²SCAN+rVV10", "program": "our DFT code", "energy_above_hull_meV_per_atom": 2, "magnetic_order": "none"}, "notes_on_the_results": {"notes": ["Aligned by the mean electrostatic potential, HSE06's valence-band top lies 0.23 eV below r²SCAN+rVV10's, and its conduction-band bottom 0.15 eV above r²SCAN+rVV10's, whose gap is 1.06 eV with the supercell's settings. These values leave out spin–orbit coupling, which narrows the ground state's gap by 0.03 eV. Unless it is said below, a deep level stays put while those edges move, so its depth changes by that edge's shift.", "The level (+1/0) is shallow: no deeper state of its electron was found by a search that began in PBEsol, and a hydrogen-like model with a calculated band mass of 0.46 free-electron masses binds it by roughly 0.021 eV.", "At a charge of +1, it has 3 Y at 3.14 to 3.26 Å and 2 Ag at 3.25 to 3.30 Å, where Te had 2 Ag at 2.88 Å and 3 Y at 3.02 to 3.13 Å.", "These energies put the crystal 2 meV per atom above its competing phases of other formulas, which is within the functional's error, so it is taken as level with them, which narrows the chemical potentials' range or fixes them.", "At a charge of −1 the extra electrons spread widely from each of the search's usual starting structures that settled in PBEsol, whose conduction band lies too low. So four distorted starting structures were relaxed again at a k-point where that band lies 0.35 eV higher. None gave a settled structure with those electrons localised in the gap. A DX centre isn't ruled out.", "The remaining notes are on the crystal's structure and ground state.", "Only estimates put some other structures of this formula higher, so one may still be lower. They rest on stored DFT results in our DFT code's r²SCAN, shifted by a fit to the scale of our DFT code's r²SCAN+rVV10. Only the shift depends on structures that a learned potential relaxed."]}, "run_times": {"this_property": ["Our DFT code, r²SCAN single point, 2 runs (8 atoms): 10 s (48 k-points) and 25 s (160 k-points) on 4 vCPUs.", "Our DFT code, r²SCAN single point with band energies, 5 runs (8 atoms): from 9 s (48 k-points, bands at 6 k-points) to 16 s (48 k-points, bands at 46 k-points) on 4 vCPUs, summing to 64 s.", "Our DFT code, HSE06 single point with band energies (8 atoms, 64 k-points, bands at 2 k-points): 65 s on 16 vCPUs (AMD EPYC).", "Our DFT code, r²SCAN DFPT Γ-point phonons, permittivity and Born charges with their ground state (8 atoms, 90 k-points, further k-points of its own for the field's response): 65 s on 16 vCPUs (AMD EPYC).", "pydefect, finite-size charge corrections, 9 runs: 2 s each on 4 vCPUs, summing to 18 s.", "Its runs, timed or not, include those on the perfect crystal, and any on an element, but not those behind its hull of competing phases."]}}